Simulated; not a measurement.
{"formula": "MnFe2SnC", "space_group": "C2/m", "property": "magnetic ground state among collinear orders", "method": {"name": "r²SCAN", "program": "dft", "known_error": "On metals of V to Ni other than oxides and halides in our tests, it told rightly whether a magnet has a net moment or is an antiferromagnet in 82 of 96, made strong magnets' net moments 14% too large on average, and gave moments to 13 of 22 that have no magnetic order. Its competing phases and elements may have used any of our builds. Put on one zero, their energies agreed within 0.13 meV per atom in nine of ten, but about one magnetic run in fifty ended in another state."}, "notes": ["The moments are spins alone, and a site's is that within a sphere whose radius is about 0.4 of its atom's shortest bond.", "The values with spin–orbit coupling rest on a further run, with no atom moved and the spins started along c. All the others leave it out.", "r²SCAN puts the magnetic metals Cr, Fe and Co too low in energy beside many of their compounds, so one that has been made can seem unstable, most of all where that element is among its competing phases. r²SCAN puts grey tin, the reference for Sn, about 0.1 eV per atom too far below white tin, the metal (against the real difference in Mehl et al., arXiv:2010.07168). So a metal's formation energy can be about 0.1 eV too high for each Sn atom, as our fit to measured intermetallics also finds, with a wide scatter. That changes its energy above the hull only where elemental Sn is a competing phase.", "Plain r²SCAN's moments in the antiferromagnetic metals that we tested were about right where the measured ones are large, but 1 to 2 μB too high where those are about 2 μB or less. Plain r²SCAN also gives moments, small or large, to many metals that have no magnetic order."], "caution": "Some of these results are doubtful; see the notes after them.", "values": {"magnetic_order": "antiferromagnetic", "kind_of_order_is_decided_in_this_method": true, "net_moment_μB_per_formula_unit": 0.0, "site_moments_μB": {"Mn": [2.84, -2.84], "Fe": [2.33, -2.33]}, "with_spin_orbit": {"sizes_of_spin_moments_μB": {"Mn": 2.85, "Fe": 2.33}}, "without_it_on_the_same_k_points": {"sizes_of_spin_moments_μB": {"Mn": 2.85, "Fe": 2.33}}, "list_of_orders": [{"order": "the ground state's order (spins opposed in half of the Fe–Fe pairs at 2.76 Å, half of the Fe–Mn pairs at 2.82 Å and all of the Mn–Mn pairs at 4.07 Å)", "energy_meV_per_magnetic_atom": -110}, {"order": "spins opposed in all of the Fe–Fe pairs at 2.76 Å, half of the Fe–Mn pairs at 2.82 Å and none of the Mn–Mn pairs at 4.07 Å", "energy_meV_per_magnetic_atom": -38}, {"order": "Fe opposed to Mn (spins opposed in none of the Fe–Fe pairs at 2.76 Å, all of the Fe–Mn pairs at 2.82 Å and none of the Mn–Mn pairs at 4.07 Å)", "energy_meV_per_magnetic_atom": -29}, {"order": "parallel spins", "energy_meV_per_magnetic_atom": 0}]}, "structure": {"cell": {"a": 5.652, "b": 5.543, "c": 4.038, "beta": 93.14}, "sites": [["Mn", "2a", 0, 0, 0], ["Fe", "4f", 0.25, 0.25, 0.5], ["Sn", "2b", 0, 0.5, 0], ["C", "2c", 0, 0, 0.5]], "relaxed_in": "r²SCAN", "starting_structure": "a calculated one from the Alexandria database"}, "ground_state": {"method": "r²SCAN", "program": "dft", "energy_above_hull_meV_per_atom": 90}, "notes_on_the_results": {"notes": ["By their coarse meshes of k-points, the list's energies can be several meV off.", "The crystal's relaxation began in space group P4/mmm with 5 atoms in the primitive cell, and didn't keep that symmetry.", "Spins are parallel out to 2.77 Å, and opposed in all of the Fe–Fe pairs at 2.83 Å and in all of the Fe–Mn pairs at 2.88 Å.", "This is the lowest state found from 15 collinear starts. The list's distances and energies, per Mn or Fe atom, are from rougher runs with fewer k-points, on the structure relaxed from parallel spins. With the two compared states relaxed and with the full k-points, this state lies 134 meV per Mn or Fe atom below parallel spins. The list leaves out further states, from −5.0 up."]}}